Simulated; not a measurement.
{"formula": "C9H9BrO", "space_group": "P2_1/c", "property": "effective masses", "method": {"name": "r²SCAN+rVV10 without spin–orbit coupling or phonons, as the bare bands' conductivity masses, averaged over each edge's carriers at 300 K", "program": "The DFT code and BoltzTraP2 26.3.1"}, "notes": ["A carrier's mass is the harmonic mean over directions.", "The distance to the next band is the least at one k-point, among the states within 0.1 eV of the edge.", "Values are capped at 50 mₑ. A heavier mass is only rough, and the interpolation's noise can make it far too light.", "Coordinates of k are in the reciprocal axes of the conventional cell.", "The remaining notes are on the crystal's structure and ground state.", "In a crystal of molecules, the gap in r²SCAN+rVV10 was typically 35 to 45% narrower than by G₀W₀ in our tests."], "values": {"electron_mass_mₑ": 3.1, "electron_masses_by_direction_mₑ": {"along c": 1.2, "along b": 7.3, "normal to the bc plane": "over 50"}, "electron_density_of_states_mass_mₑ": 8.8, "effective_density_of_conduction_states_at_300_K_per_cm3": 6.5e+20, "conduction_bottom_at": "zone-boundary point k = (0.5, 0, 0)", "distance_to_the_next_conduction_band_eV": 0.0, "hole_mass_mₑ": 3.5, "hole_masses_by_direction_mₑ": {"along b": 1.3, "at 3° from c": 14, "at 3° from the normal to the bc plane": "over 50"}, "hole_density_of_states_mass_mₑ": 6.6, "effective_density_of_valence_states_at_300_K_per_cm3": 4.3e+20, "valence_top_at": "zone-boundary point k = (0.5, 0.5, 0)", "distance_to_the_next_valence_band_eV": 0.0}, "structure": {"cell": {"a": 11.906, "b": 4.87, "c": 15.872, "beta": 120.76}, "sites": [["C", "4e", 0.1076, 0.0577, 0.1369], ["C", "4e", 0.1198, 0.717, 0.2691], ["C", "4e", 0.171, 0.5865, 0.7346], ["C", "4e", 0.201, 0.6035, 0.3616], ["C", "4e", 0.2287, 0.1377, 0.1326], ["C", "4e", 0.3013, 0.5057, 0.7921], ["C", "4e", 0.3318, 0.6813, 0.4179], ["C", "4e", 0.333, 0.2078, 0.2386], ["C", "4e", 0.3836, 0.6227, 0.883], ["H", "4e", 0.0191, 0.6496, 0.2245], ["H", "4e", 0.0402, 0.5739, 0.5763], ["H", "4e", 0.0544, 0.2417, 0.1367], ["H", "4e", 0.1635, 0.052, 0.8897], ["H", "4e", 0.2633, 0.5345, 0.6081], ["H", "4e", 0.3157, 0.0854, 0.7573], ["H", "4e", 0.3935, 0.587, 0.4891], ["H", "4e", 0.4859, 0.565, 0.9247], ["H", "4e", 0.4911, 0.1286, 0.7509], ["O", "4e", 0.4627, 0.1882, 0.2593], ["Br", "4e", 0.2005, 0.0681, 0.539]], "relaxed_in": "r²SCAN+rVV10", "starting_structure": "a measured one from the Crystallography Open Database"}, "ground_state": {"method": "r²SCAN+rVV10", "program": "dft", "energy_above_hull_meV_per_atom": 163, "magnetic_order": "none"}, "notes_on_the_results": {"notes": ["The conduction band comes within 0.02 eV of its bottom at the zone-boundary point k = (0.5, 0.5, 0) too.", "Electrons, whose edge lies at the zone-boundary point k = (0.5, 0, 0): 1.21 mₑ along c, 7.27 along b and 79 normal to the bc plane, with a harmonic mean of 3.07. Their band comes within 0.02 eV of that edge at the zone-boundary point k = (0.5, 0.5, 0), where the gap counts as direct. Their density-of-states mass, with all bands and valleys, is 8.77 mₑ. At the edge's own wavevector, the next band lies 0.21 eV higher. Among the states within 0.1 eV of the edge, that vertical distance falls to zero.", "Holes, whose edge lies at the zone-boundary point k = (0.5, 0.5, 0): 1.30 mₑ along b, 14.1 at 3° from c and 120 at 3° from the normal to the bc plane, with a harmonic mean of 3.53. Their density-of-states mass, with all bands and valleys, is 6.63 mₑ. Two bands meet at the edge, to within 5 meV.", "The remaining notes are on the crystal's structure and ground state.", "Its volume ends 7% smaller than in the measured structure from which it began. The calculation leaves out thermal and zero-point expansion."], "on_the_method": {"known_error": "We have no test on crystals of molecules or on bands as narrow as its electrons' and holes', whose masses depend strongly on the functional, and whose real carriers often hop as small polarons."}}, "run_times": {"this_property": ["r²SCAN+rVV10 single point with band energies, 7 runs (80 atoms, 16 k-points): from 5 s (bands at 1 k-point) to 1.9 min (bands at 320 k-points) on 16 vCPUs, summing to 5.9 min.", "BoltzTraP2, band interpolation and Boltzmann transport (80 atoms, 11 bands, 559 irreducible k-points): 11 s on 4 vCPUs (Intel Xeon).", "Together these used 95 vCPU-minutes."]}}